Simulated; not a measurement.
{"material": "amorphous SiO₂/largely crystalline HfO₂ with an oxide layer of 75% V and 25% Sr", "family": "dipole layers between amorphous silica and largely crystalline hafnia", "design": {"dopant": "V", "codopant": "Sr", "share": 25}, "added_cations_1e14_per_cm2": {"Sr": 1.81, "V": 5.44}, "method": "Learned potentials made this structure. NEP89 quenched the two films, and PET-MAD relaxed them, and then, with every mass set to 25 u, melted the middle of the stack at 5000 K, held it at 3200 K for 4.5 ps, cooled it to 1400 K in 9 ps and then to 100 K, and relaxed it. r²SCAN at 500 eV (PAW, Γ point, dipole correction) then relaxed it for up to 12 steps, towards 0.12 eV/Å. Atoms tagged 0 stayed where the potentials put them, and those tagged 2 moved as one body. The undoped stacks' and crystalline oxides' values were calculated beforehand in the DFT code, with the same PAW files. A threshold shift is the vacuum step of a blank, which is the same stack with a layer of HfO₂, less this stack's.", "check_against_measurements": "This method missed its check: for six elements, differences between mean shifts were 0.32 V off, where 0.25 was allowed and predicting no change gives 0.44. That supports a large change's direction, and not its size. The other quantities are unchecked. Measured with Sr alone, in other stacks: the most negative of five caps of unknown dose (Kirsch et al., Applied Physics Letters, 2008), whose shifts were 0.25 to 0.6 V in size (Sivasubramani et al., VLSI Symposium 2007). No measured shift was compared for V.", "limits": "There is no silicon channel, gate metal or fixed charge, and the layer was put at the interface by hand. The potentials have no explicit long-range electrostatics. PET-MAD's energies favour large dipoles more than r²SCAN's do, so it probably exaggerates differences between layers. The slab's free faces can set its gap. The melt's height is fixed by an assumed volume for each oxide, which the added thickness mostly repeats.", "note": "This is one small glass. Its step scatters from glass to glass by 0.6 to 1.2 V, depending on the layer, so only the mean of many is a prediction. A state's shares are as the DFT code divides it among the atoms, and another division would give other shares.", "zero_of_the_shifts": "The blank only adds HfO₂ to HfO₂, which should shift nothing, yet its vacuum step lies 0.26 ± 0.05 V from that of the stack with no layer, for an unknown cause. So the zero of these shifts is unsure by about that much, and those from the blank were mostly more negative than the measured ones.", "threshold_shift_of_all_cells_V": {"mean": -0.378, "standard_error": 0.071, "cells": 126, "mean_from_the_stack_with_no_layer": -0.111}, "r2SCAN": {"vacuum_step_hafnia_less_silica_eV": 0.001, "slab_gap_eV": 2.072, "highest_filled_state_shares": {"O": 0.94, "Si": 0.0, "Hf": 0.06, "Sr": 0.0, "V": 0.0}, "lowest_empty_state_shares": {"O": 0.28, "Si": 0.0, "Hf": 0.03, "Sr": 0.0, "V": 0.69}, "threshold_shift_V": -1.676, "largest_force_left_eV_per_angstrom": 0.074, "dopants": {"Sr": {"effective_coordination_number": 5.9, "oxygen_bond_angstrom": 2.584, "share_of_its_oxygens_on_Si": 0.31, "share_of_its_oxygens_on_Hf": 0.54}, "V": {"effective_coordination_number": 4.14, "oxygen_bond_angstrom": 1.74, "share_of_its_oxygens_on_Si": 0.08, "share_of_its_oxygens_on_Hf": 0.73}}, "Si_O_Si_bridges": 45, "oxygens_on_one_Si": 6, "O_O_bonds": 0}, "structure_from_the_learned_potentials": {"cell_angstrom": [10.5, 10.5, 30.0], "elements": "O O O Si O O O Si Si Si O O O O Si O O O O O O O O O O Si Si O O O Si Si O Si O O Si O O O Si Si Si O Si O O Si O O O O O O O O Si O Si O O Si Si O Si O Si Si O Si O O O Hf O O Hf O O Hf O O O Hf O O Hf Hf Hf O O Hf Hf O O O Hf Hf O O O O O O O Hf O Hf Hf Hf O O O O O O O Hf O O Hf O O Hf O Hf O O O Hf Hf O Hf O O O O O O O O Hf Hf O Sr O O V O V V O O O O O O O V O V Sr O O O O V O O", "tags": "1001110110101101100000101001101011100010000010100111001000101100001101112212211111121222211122112122221221111212122211112211211111112121122221211111111111111111111111111", "positions_angstrom": [[6.723, 0.197, 11.879], [8.244, 7.063, 5.225], [1.873, 1.411, 7.044], [6.298, 3.665, 11.678], [3.459, 3.878, 10.524], [2.301, 6.207, 10.2], [1.326, 9.439, 7.313], [6.49, 6.45, 10.689], [9.833, 2.499, 9.76], [7.905, 9.722, 8.52], [6.231, 1.212, 16.028], [9.821, 8.393, 6.503], [6.808, 7.945, 11.303], [7.382, 2.696, 12.386], [4.308, 3.884, 6.433], [2.259, 0.351, 11.867], [4.988, 3.568, 12.678], [9.495, 9.501, 8.85], [7.973, 9.884, 5.31], [5.726, 4.216, 5.71], [7.394, 2.097, 5.577], [3.8, 10.243, 7.538], [8.839, 2.33, 15.222], [7.485, 3.846, 7.627], [7.344, 5.988, 9.352], [7.238, 3.66, 6.014], [0.405, 1.994, 6.794], [0.704, 2.34, 10.691], [6.767, 5.211, 11.708], [1.698, 5.361, 7.78], [3.363, 6.669, 11.312], [2.68, 9.256, 8.161], [5.87, 3.212, 10.157], [3.034, 9.61, 11.155], [8.822, 1.485, 10.63], [7.784, 0.582, 7.64], [1.443, 4.853, 6.25], [3.001, 4.612, 5.739], [3.255, 5.561, 12.499], [8.394, 4.509, 5.235], [8.338, 4.94, 8.484], [3.43, 1.327, 7.434], [1.965, 6.646, 8.719], [0.536, 7.417, 8.776], [6.213, 9.451, 11.021], [4.382, 4.26, 8.037], [9.198, 4.023, 9.591], [0.031, 8.687, 7.906], [7.431, 8.528, 7.482], [2.361, 9.635, 9.694], [2.153, 0.523, 20.054], [4.623, 9.666, 11.066], [0.649, 3.451, 6.157], [0.347, 5.81, 5.446], [6.743, 9.803, 9.566], [4.195, 2.248, 6.346], [9.213, 5.822, 5.761], [9.158, 5.789, 7.388], [7.982, 1.198, 12.04], [9.852, 1.128, 5.913], [2.798, 8.13, 11.834], [1.468, 1.786, 12.034], [8.248, 0.815, 6.086], [3.086, 7.684, 8.101], [8.273, 8.459, 6.066], [10.147, 2.132, 8.189], [3.5, 3.999, 12.136], [4.424, 3.319, 9.366], [3.798, 1.894, 8.906], [5.272, 0.42, 17.094], [2.436, 2.929, 12.658], [4.838, 6.588, 10.593], [9.193, 1.048, 22.499], [5.269, 9.885, 23.2], [4.03, 5.128, 15.693], [3.995, 2.742, 24.398], [5.468, 6.206, 22.887], [9.546, 6.506, 18.333], [9.493, 7.949, 22.057], [0.861, 5.74, 19.231], [10.078, 5.883, 20.85], [1.694, 8.703, 16.928], [5.29, 9.625, 20.986], [2.889, 7.768, 24.144], [5.906, 9.486, 17.655], [1.101, 4.418, 22.704], [5.362, 2.672, 22.857], [7.823, 1.006, 24.035], [0.431, 6.415, 22.687], [1.892, 5.866, 17.408], [0.476, 1.496, 13.292], [8.003, 0.139, 15.327], [2.649, 4.421, 24.007], [3.45, 9.723, 24.592], [8.811, 3.696, 22.139], [7.259, 6.864, 21.824], [0.03, 2.617, 22.964], [1.478, 9.392, 18.978], [6.068, 8.154, 23.689], [6.917, 5.993, 24.385], [3.855, 4.326, 22.362], [6.383, 4.391, 22.48], [6.377, 5.62, 16.862], [8.783, 9.527, 23.998], [1.194, 8.363, 23.234], [9.686, 2.486, 17.428], [3.824, 0.124, 16.337], [8.983, 0.02, 19.217], [4.072, 4.466, 20.285], [8.044, 7.627, 23.559], [10.479, 10.021, 20.495], [9.191, 2.676, 24.517], [4.263, 8.068, 15.471], [1.518, 2.751, 24.569], [1.619, 6.177, 24.448], [1.173, 0.76, 23.029], [2.192, 9.434, 14.382], [8.482, 7.198, 20.263], [4.981, 1.232, 18.449], [7.956, 9.175, 20.144], [10.28, 9.856, 22.436], [3.922, 7.796, 22.486], [6.818, 9.115, 15.168], [4.145, 0.614, 20.14], [6.206, 0.063, 24.775], [6.122, 7.835, 16.527], [8.528, 2.147, 19.377], [0.461, 1.126, 18.392], [2.306, 5.209, 20.389], [5.148, 8.025, 19.634], [7.59, 3.424, 20.553], [7.934, 5.375, 14.355], [7.955, 4.319, 23.882], [4.98, 6.268, 20.641], [6.486, 0.944, 22.471], [1.337, 7.636, 19.704], [7.684, 5.078, 19.529], [6.716, 2.758, 24.365], [9.347, 6.052, 23.895], [3.872, 0.946, 22.521], [4.074, 6.034, 24.406], [10.07, 7.869, 16.646], [2.748, 1.142, 24.168], [8.509, 4.198, 17.184], [0.064, 8.965, 13.308], [4.442, 7.109, 17.842], [8.66, 0.478, 13.313], [10.339, 2.694, 14.476], [8.629, 0.732, 17.233], [3.603, 5.644, 17.198], [9.441, 5.816, 13.852], [0.57, 3.601, 18.617], [9.583, 9.373, 15.431], [3.59, 9.314, 19.161], [10.431, 6.733, 14.967], [0.483, 2.429, 20.948], [9.987, 9.128, 18.196], [4.163, 4.427, 18.252], [3.003, 9.165, 15.774], [9.418, 6.806, 12.532], [1.383, 2.244, 19.605], [6.217, 3.736, 15.324], [10.282, 4.169, 13.627], [0.708, 2.796, 15.886], [8.127, 7.2, 16.529], [6.907, 7.298, 18.775], [7.834, 5.698, 17.722], [3.049, 2.652, 19.921], [5.607, 2.834, 20.694]]}, "structure_after_r2SCAN": {"cell_angstrom": [10.5, 10.5, 30.0], "elements": "O O O Si O O O Si Si Si O O O O Si O O O O O O O O O O Si Si O O O Si Si O Si O O Si O O O Si Si Si O Si O O Si O O O O O O O O Si O Si O O Si Si O Si O Si Si O Si O O O Hf O O Hf O O Hf O O O Hf O O Hf Hf Hf O O Hf Hf O O O Hf Hf O O O O O O O Hf O Hf Hf Hf O O O O O O O Hf O O Hf O O Hf O Hf O O O Hf Hf O Hf O O O O O O O O Hf Hf O Sr O O V O V V O O O O O O O V O V Sr O O O O V O O", "tags": "1001110110101101100000101001101011100010000010100111001000101100001101112212211111121222211122112122221221111212122211112211211111112121122221211111111111111111111111111", "positions_angstrom": [[6.868, 0.202, 11.885], [8.244, 7.063, 5.225], [1.873, 1.411, 7.044], [6.366, 3.696, 11.623], [3.511, 3.942, 10.495], [2.31, 6.256, 10.212], [1.326, 9.439, 7.313], [6.508, 6.486, 10.661], [9.878, 2.539, 9.75], [7.905, 9.722, 8.52], [6.668, 1.591, 16.07], [9.821, 8.393, 6.503], [6.821, 7.972, 11.289], [7.475, 2.743, 12.28], [4.308, 3.884, 6.433], [2.242, 0.415, 11.814], [5.073, 3.614, 12.615], [9.495, 9.501, 8.85], [7.973, 9.884, 5.31], [5.726, 4.216, 5.71], [7.394, 2.097, 5.577], [3.8, 10.243, 7.538], [8.937, 2.757, 14.788], [7.485, 3.846, 7.627], [7.349, 6.009, 9.316], [7.238, 3.66, 6.014], [0.405, 1.994, 6.794], [0.768, 2.44, 10.652], [6.822, 5.25, 11.668], [1.698, 5.361, 7.78], [3.401, 6.722, 11.296], [2.68, 9.256, 8.161], [5.913, 3.228, 10.106], [3.095, 9.681, 11.157], [8.9, 1.492, 10.573], [7.784, 0.582, 7.64], [1.443, 4.853, 6.25], [3.001, 4.612, 5.739], [3.332, 5.621, 12.486], [8.394, 4.509, 5.235], [8.338, 4.94, 8.484], [3.43, 1.327, 7.434], [1.965, 6.646, 8.719], [0.536, 7.417, 8.776], [6.266, 9.497, 11.046], [4.382, 4.26, 8.037], [9.221, 4.052, 9.576], [0.031, 8.687, 7.906], [7.431, 8.528, 7.482], [2.416, 9.651, 9.695], [2.657, 0.958, 20.116], [4.682, 9.798, 11.104], [0.649, 3.451, 6.157], [0.347, 5.81, 5.446], [6.745, 9.817, 9.561], [4.195, 2.248, 6.346], [9.213, 5.822, 5.761], [9.158, 5.789, 7.388], [8.094, 1.248, 12.007], [9.852, 1.128, 5.913], [2.886, 8.196, 11.828], [1.538, 1.901, 11.999], [8.248, 0.815, 6.086], [3.086, 7.684, 8.101], [8.273, 8.459, 6.066], [10.147, 2.132, 8.189], [3.6, 4.068, 12.11], [4.45, 3.319, 9.36], [3.798, 1.894, 8.906], [5.716, 0.806, 17.134], [2.56, 2.981, 12.624], [4.86, 6.629, 10.546], [9.727, 1.525, 22.527], [5.803, 10.361, 23.228], [4.579, 5.566, 15.71], [4.529, 3.219, 24.425], [6.002, 6.682, 22.915], [10.091, 6.925, 18.287], [10.017, 8.425, 22.071], [1.404, 6.201, 19.243], [10.622, 6.34, 20.862], [2.192, 9.099, 16.922], [5.828, 10.097, 21.01], [3.423, 8.244, 24.171], [6.39, 9.876, 17.678], [1.635, 4.895, 22.732], [5.896, 3.149, 22.885], [8.356, 1.482, 24.063], [0.965, 6.891, 22.715], [2.458, 6.274, 17.435], [0.558, 1.734, 13.274], [8.419, 0.561, 15.33], [3.182, 4.898, 24.034], [3.984, 10.199, 24.62], [9.354, 4.176, 22.17], [7.795, 7.32, 21.851], [0.564, 3.093, 22.992], [1.985, 9.858, 18.982], [6.602, 8.63, 23.716], [7.451, 6.469, 24.412], [4.389, 4.802, 22.389], [6.917, 4.867, 22.508], [6.906, 6.108, 16.818], [9.317, 10.003, 24.025], [1.728, 8.84, 23.262], [10.174, 2.992, 17.607], [4.271, 0.511, 16.371], [9.46, 0.438, 19.206], [4.611, 4.947, 20.317], [8.578, 8.104, 23.586], [10.93, 10.48, 20.502], [9.725, 3.152, 24.544], [4.707, 8.468, 15.449], [2.052, 3.228, 24.597], [2.153, 6.653, 24.476], [1.707, 1.236, 23.056], [2.634, 9.829, 14.346], [9.019, 7.602, 20.304], [5.457, 1.638, 18.481], [8.415, 9.564, 20.065], [10.814, 10.332, 22.463], [4.456, 8.272, 22.513], [7.238, 9.538, 15.148], [4.646, 1.073, 20.201], [6.74, 0.539, 24.802], [6.586, 8.249, 16.484], [9.038, 2.566, 19.464], [0.988, 1.581, 18.45], [2.846, 5.686, 20.4], [5.709, 8.526, 19.642], [8.11, 3.881, 20.617], [8.366, 5.851, 14.312], [8.489, 4.795, 23.91], [5.509, 6.753, 20.644], [7.02, 1.42, 22.498], [1.808, 8.117, 19.721], [8.277, 5.502, 19.573], [7.25, 3.234, 24.393], [9.881, 6.528, 23.922], [4.406, 1.422, 22.549], [4.608, 6.51, 24.434], [10.56, 8.33, 16.629], [3.282, 1.618, 24.196], [8.93, 4.605, 17.215], [0.385, 9.334, 13.312], [4.976, 7.555, 17.851], [8.86, 0.608, 13.248], [10.52, 3.083, 14.358], [9.14, 1.28, 17.192], [4.164, 6.072, 17.224], [9.874, 6.236, 13.788], [1.106, 4.065, 18.68], [10.023, 9.834, 15.449], [4.108, 9.757, 19.203], [10.849, 7.191, 14.896], [1.038, 2.883, 20.989], [10.504, 9.603, 18.163], [4.78, 4.873, 18.279], [3.455, 9.571, 15.74], [9.833, 7.201, 12.451], [1.926, 2.676, 19.648], [6.75, 4.124, 15.496], [10.651, 4.559, 13.511], [0.806, 3.133, 15.84], [8.62, 7.69, 16.545], [7.448, 7.626, 18.793], [8.337, 6.199, 17.752], [3.588, 3.099, 19.948], [6.128, 3.303, 20.721]]}, "run_times": ["melt and quench of 2 cells with the learned potential PET-MAD, 64 runs (169 atoms): 2,301 to 7,429 s each on 4 vCPUs (AMD EPYC, Intel Xeon).", "r²SCAN relaxation, 128 runs (169 atoms): 111 to 795 s each on 16 vCPUs (AMD EPYC, Intel Xeon).", "HSE06 single point, 4 runs (169 atoms): 723 to 1,147 s each on 16 vCPUs (AMD EPYC, Intel Xeon)."]}